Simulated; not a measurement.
{"formula": "Sr2MnGaO5", "space_group": "Ima2", "property": "effective masses", "method": {"name": "r²SCAN+U without spin–orbit coupling or phonons, as the bare bands' conductivity masses, averaged over each edge's carriers at 300 K", "program": "The DFT code and BoltzTraP2 26.3.1", "known_error": "We have no test on magnets, whose masses depend strongly on the functional and the U."}, "notes": ["A carrier's mass is the harmonic mean over directions.", "The distance to the next band is the least at one k-point, among the states within 0.1 eV of the edge.", "The moments are held in their order, which a real crystal may have lost at 300 K. Another order, even of nearly the same energy, can halve or double a heavy mass.", "Values are capped at 50 mₑ. A heavier mass is only rough, and the interpolation's noise can make it far too light.", "These masses can depend strongly on the U, and with the same U two codes differed by a quarter in one of our tests. Real carriers in such a crystal may hop as small polarons, which are left out.", "Coordinates of k are in the reciprocal axes of the conventional cell.", "The remaining notes are on the crystal's structure and ground state.", "In our tests on oxides, the gap in r²SCAN with a U missed measured ones by 0.5 eV on average, and was about as often too wide as too narrow.", "r²SCAN+U can choose the wrong magnetic order, or give one to a crystal that really has none."], "caution": "Some of these results are doubtful; see the notes after them.", "values": {"electron_mass_mₑ": 0.6, "electron_masses_by_direction_mₑ": {"along b": 0.38, "along c": 0.42, "along a": "over 50"}, "electron_density_of_states_mass_mₑ": 1.6, "effective_density_of_conduction_states_at_300_K_per_cm3": 5.1e+19, "conduction_bottom_at": "Γ", "distance_to_the_next_conduction_band_of_its_spin_eV": 2.08, "hole_mass_mₑ": 2.5, "hole_masses_by_direction_mₑ": {"along a": 1.6, "along c": 3.4, "along b": 3.6}, "hole_density_of_states_mass_mₑ": 2.5, "effective_density_of_valence_states_at_300_K_per_cm3": 1e+20, "valence_top_at": "zone-boundary point k = (0.5, 0.5, 0)", "distance_to_the_next_valence_band_of_its_spin_eV": 0.29}, "structure": {"cell": {"a": 16.33, "b": 5.498, "c": 5.355}, "sites": [["Sr", "8c", 0.1122, 0.0134, 0], ["Mn", "4a", 0, 0, 0.5027], ["Ga", "4b", 0.25, 0.5695, 0.9601], ["O", "4b", 0.25, 0.6223, 0.6119], ["O", "8c", 0.0049, 0.7484, 0.7517], ["O", "8c", 0.1457, 0.0423, 0.5196]], "relaxed_in": "r²SCAN+U (U = 1.7 eV on Mn)", "starting_structure": "a measured one from the Crystallography Open Database"}, "ground_state": {"method": "r²SCAN+U", "program": "dft", "energy_above_hull_meV_per_atom": 0, "magnetic_order": "antiferromagnetic"}, "notes_on_the_results": {"notes": ["Electrons, whose edge lies at Γ: 0.38 mₑ along b, 0.42 along c and over 85000 along a, with a harmonic mean of 0.60. Their density-of-states mass, with all bands and valleys, is 1.61 mₑ. At the edge's own wavevector, the next band of its spin lies 2.12 eV higher. Among the states within 0.1 eV of the edge, that vertical distance falls to about 2.08 eV.", "The gap of these bands, 1.49 eV, is well under HSE06's, 2.88, but HSE06 can overstate the gaps of such compounds, so either may be the nearer.", "The remaining notes are on the crystal's structure and ground state.", "Against the structure on which the magnetic orders were first compared, the lowest one's relaxation strains the crystal by up to 2.2% and shifts atoms by up to 0.06 Å."]}, "run_times": {"this_property": ["r²SCAN+U single point with band energies, 7 runs (18 atoms, 147 k-points, spin-polarised): from 32 s (bands at 1 k-point) to 2.4 min (bands at 292 k-points) on 16 vCPUs, summing to 10 min.", "BoltzTraP2, band interpolation and Boltzmann transport (18 atoms, 10 bands, 636 irreducible k-points): 42 s on 4 vCPUs (AMD EPYC).", "Together these used 2.8 vCPU-hours."]}}